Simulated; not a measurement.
{"formula": "LaCo2Zn", "space_group": "R-3m", "property": "relaxed structure and formation energy", "method": {"name": "r²SCAN", "program": "dft", "known_error": "On magnetic metals in our tests, it missed measured formation enthalpies by 0.08 eV per atom and volumes by 2% on average. Its competing phases and elements may have used any of our builds. Put on one zero, their energies agreed within 0.13 meV per atom in nine of ten, but about one magnetic run in fifty ended in another state."}, "notes": ["A learned potential took the relaxation's first steps, and DFT finished it. No distortion of lower symmetry was looked for, except any that an order of spins or orbitals brings, so the crystal may be unstable against one.", "The hull is built from a list of measured and predicted phases of these elements, in the same method. Most of those were relaxed by a learned potential and then loosely by DFT, which in a few left the potential's cell as it was.", "In our tests the cohesive energies of 22 transition metals missed by 0.4 eV per atom on average, and a compound carries its elements' errors in proportion.", "The states at the Fermi level are averaged over about 0.1 eV.", "The formation energy is relative to double hcp La, ferromagnetic fcc Co (lower in r²SCAN than its usual form) and hcp Zn.", "r²SCAN puts the magnetic metals Cr, Fe and Co too low in energy beside many of their compounds, so one that has been made can seem unstable, most of all where that element is among its competing phases. In our tests, the formation energies of CoSb, Co₂P, Zr₂Co, HfCo₂, FeGe, FeSi and Cr₃Si lay about 0.1 to 0.2 eV per atom above measured ones, but those of Pt's alloys with Cr or Fe (CrPt₃, FePt, FePt₃ and Fe₃Pt) lay about as far below.", "r²SCAN can give a metal moments that are too large, or that the real one lacks, and can choose the wrong order."], "values": {"formation_energy_eV_per_atom": -0.082, "energy_above_hull_meV_per_atom": 95, "cohesive_energy_eV_per_atom": 3.8, "band_gap_eV": 0.0, "states_at_fermi_level_per_eV_per_atom": 0.58, "unenhanced_sommerfeld_coefficient_mJ_per_K2_per_mol_of_atoms": 1.37, "density_g_per_cm3": 6.97, "volume_Å3_per_atom": 19.18, "magnetic_order": "antiferromagnetic", "kind_of_order_is_decided_in_this_method": true, "net_moment_μB_per_formula_unit": 0.0, "dimensions_of_bonding": 3, "is_polar": false, "nearest_neighbours_Å": {"Co–Zn": 2.43, "La–Co": 2.73}, "neighbours": {"La": "8 Co (2 at 2.73 and 6 at 3.35 Å, the nearest two 180° apart) and 6 Zn at 3.49 Å", "Co": "3 Zn at 2.43 Å, 3 Co at 2.45 Å and 4 La (1 at 2.73 and 3 at 3.35 Å)", "Zn": "6 Co at 2.43 Å and 6 La at 3.49 Å [distorted icosahedron]"}, "lowest_mixture_of_other_formulas": [{"formula": "LaCo3", "space_group": "R-3m", "share_of_atoms": 0.45, "formation_energy_eV_per_atom": -0.036, "structure_is_from": "Alexandria"}, {"formula": "LaZn2", "space_group": "Imma", "share_of_atoms": 0.375, "formation_energy_eV_per_atom": -0.4, "structure_is_from": "the Materials Project"}, {"formula": "LaCo13", "space_group": "Fm-3c", "share_of_atoms": 0.175, "formation_energy_eV_per_atom": -0.012, "structure_is_from": "the Materials Project"}], "energy_above_that_mixture_meV_per_atom": 86}, "structure": {"cell": {"a": 4.191, "c": 15.129}, "sites": [["La", "3a", 0, 0, 0], ["Co", "6c", 0, 0, 0.1804], ["Zn", "3b", 0, 0, 0.5]], "relaxed_in": "r²SCAN", "before_relaxation": {"source": "a calculated one from the Alexandria database", "space_group": "R-3m", "cell": {"a": 4.258, "c": 14.245}, "sites": [["La", "3a", 0, 0, 0], ["Co", "6c", 0, 0, 0.1798], ["Zn", "3b", 0, 0, 0.5]]}}, "notes_on_the_results": {"notes": ["The crystal lies 95 meV per atom above another structure of this formula, one from Alexandria in space group Pmma. That structure has a formation energy of −0.177 eV per atom and 18.0 Å³ per atom, and is listed with 8 atoms in its primitive cell. On its own mesh of k-points, that structure's gap is zero in r²SCAN."]}, "run_times": {"relaxation_and_ground_state": ["The learned potential PET-OMat, first guess at the structure, which DFT may not use (4 atoms): 8 s on 4 vCPUs (Intel Xeon).", "r²SCAN single point, 8 runs: from 5 s (4 atoms, 784 k-points, spin-polarised, light settings) to 16 s (4 atoms, 675 k-points, spin-polarised, light settings) on 4 vCPUs, summing to 79 s.", "r²SCAN single point, 5 runs (8 atoms, spin-polarised): from 8 s (392 k-points, light settings) to 17 s (1,728 k-points) on 16 vCPUs (AMD EPYC), summing to 53 s.", "r²SCAN relaxation, 5 runs (spin-polarised): from 12 s (4 atoms, 675 k-points, 7 steps) to 25 s (4 atoms, 3,125 k-points, 5 steps) on 16 vCPUs (AMD EPYC), summing to 98 s.", "r²SCAN single point with band energies (8 atoms, 1,728 k-points, bands at 180 k-points, spin-polarised): 22 s on 16 vCPUs (AMD EPYC).", "Together these used 52 vCPU-minutes."]}}